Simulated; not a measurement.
{"formula": "Y2Ag2SeS3", "space_group": "Cm", "property": "infrared spectrum", "method": {"name": "r²SCAN, from the harmonic vibrations at Γ and the Born charges", "program": "dft", "known_error": "In our tests of r²SCAN on 200 measured infrared and Raman lines of 41 crystals, half of the frequencies were within 1.6% and nine in ten within 7%, soft ones worst, but no intensity was compared with a measurement."}, "notes": ["By symmetry, the optical modes are 12A′ + 9A″, seen in both Raman and infrared spectra.", "Only a few kinds of bond are examined in naming a mode's motion, so it may also stretch others.", "The lines are at their harmonic, transverse frequencies. Stability away from Γ wasn't calculated. Intensities are areas, averaged over directions and for a mole of the formula as it's written. A relative one has the largest as 100. Brackets give the direction of the field that is absorbed. Only the main shares of the kinetic energy are given.", "The remaining notes are on the crystal's structure and ground state.", "r²SCAN puts Cu's and Ag's filled d levels too high, so such a compound's gap is typically 0.6 to 1.1 eV too narrow, and can close."], "structure": {"cell": {"a": 9.465, "b": 9.226, "c": 4.135, "beta": 90.85}, "sites": [["Ag", "4b", 0, 0.2493, 0], ["Y", "2a", 0.2401, 0, 0.7917], ["Y", "2a", 0.7544, 0, 0.2519], ["Se", "2a", 0.4501, 0, 0.3001], ["S", "2a", 0.0468, 0, 0.2802], ["S", "4b", 0.2482, 0.3004, 0.7555]], "relaxed_in": "r²SCAN", "starting_structure": "a calculated one from the Open Quantum Materials Database"}, "values": {"infrared_active_lines": 21, "strongest_line_cm-1": 201, "its_intensity_km_per_mol": 742, "total_intensity_km_per_mol": 3582, "highest_polar_longitudinal_frequency_cm-1": 319, "lines": [{"frequency_cm-1": 37, "symmetry": "A″ (∥ b)", "relative_intensity": 0, "raman_active": true, "kinetic_energy": "Ag 94%"}, {"frequency_cm-1": 68, "symmetry": "A′ (⊥ b)", "relative_intensity": 0, "raman_active": true, "kinetic_energy": "Ag 67%, Y 21%"}, {"frequency_cm-1": 70, "symmetry": "A″ (∥ b)", "relative_intensity": 1, "raman_active": true, "kinetic_energy": "Ag 62%, Y 26%"}, {"frequency_cm-1": 73, "symmetry": "A′ (⊥ b)", "relative_intensity": 0, "raman_active": true, "kinetic_energy": "Ag 63%, Y 23%"}, {"frequency_cm-1": 81, "symmetry": "A′ (⊥ b)", "relative_intensity": 0, "raman_active": true, "kinetic_energy": "Y 67%"}, {"frequency_cm-1": 86, "symmetry": "A″ (∥ b)", "relative_intensity": 0, "raman_active": true, "kinetic_energy": "Ag 68%, Y 25%"}, {"frequency_cm-1": 91, "symmetry": "A′ (⊥ b)", "relative_intensity": 0, "raman_active": true, "kinetic_energy": "Ag 56%, Y 34%"}, {"frequency_cm-1": 134, "symmetry": "A″ (∥ b)", "relative_intensity": 3, "raman_active": true, "kinetic_energy": "Se 54%, S 30%, Ag 15%", "motion": "stretches Ag–Se"}, {"frequency_cm-1": 146, "symmetry": "A′ (⊥ b)", "relative_intensity": 44, "raman_active": true, "kinetic_energy": "Se 52%, Y 44%"}, {"frequency_cm-1": 163, "symmetry": "A″ (∥ b)", "relative_intensity": 30, "raman_active": true, "kinetic_energy": "Y 75%, S 19%"}, {"frequency_cm-1": 164, "symmetry": "A′ (⊥ b)", "relative_intensity": 61, "raman_active": true, "kinetic_energy": "Y 53%, Se 32%"}, {"frequency_cm-1": 179, "symmetry": "A″ (∥ b)", "relative_intensity": 46, "raman_active": true, "kinetic_energy": "S 53%, Y 24%", "motion": "stretches Ag–S"}, {"frequency_cm-1": 181, "symmetry": "A′ (⊥ b)", "relative_intensity": 44, "raman_active": true, "kinetic_energy": "Y 58%, Se 29%"}, {"frequency_cm-1": 201, "symmetry": "A′ (⊥ b)", "relative_intensity": 100, "raman_active": true, "kinetic_energy": "S 71%, Y 21%"}, {"frequency_cm-1": 216, "symmetry": "A′ (⊥ b)", "relative_intensity": 32, "raman_active": true, "kinetic_energy": "S 75%, Se 17%", "motion": "stretches Ag–S"}, {"frequency_cm-1": 219, "symmetry": "A″ (∥ b)", "relative_intensity": 17, "raman_active": true, "kinetic_energy": "S 86%"}, {"frequency_cm-1": 229, "symmetry": "A′ (⊥ b)", "relative_intensity": 1, "raman_active": true, "kinetic_energy": "S 84%"}, {"frequency_cm-1": 231, "symmetry": "A″ (∥ b)", "relative_intensity": 40, "raman_active": true, "kinetic_energy": "S 88%", "motion": "stretches Ag–S"}, {"frequency_cm-1": 253, "symmetry": "A″ (∥ b)", "relative_intensity": 33, "raman_active": true, "kinetic_energy": "S 91%", "motion": "stretches Ag–S"}, {"frequency_cm-1": 263, "symmetry": "A′ (⊥ b)", "relative_intensity": 20, "raman_active": true, "kinetic_energy": "S 95%"}, {"frequency_cm-1": 307, "symmetry": "A′ (⊥ b)", "relative_intensity": 9, "raman_active": true, "kinetic_energy": "S 97%"}]}, "ground_state": {"method": "r²SCAN", "program": "dft", "energy_above_hull_meV_per_atom": 27, "magnetic_order": "none"}, "notes_on_the_results": {"notes": ["The Born charges, as means over directions and each element's atoms, are 0.97 for Ag, 4.29 for Y, −2.50 for Se and −2.67 for S. A line's dipole needn't follow from the mean Born charges, since their principal values run from −3.30 to −1.68 for Se and from −3.54 to −1.82 for S."]}, "run_times": {"this_property": ["r²SCAN DFPT Γ-point phonons, permittivity and Born charges with their ground state (8 atoms, 128 k-points, further k-points of its own for the field's response): 38 s on 16 vCPUs (AMD EPYC)."]}}